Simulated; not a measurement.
{"series": "A free film of tetragonal (P4₂/nmc) HfO2 with (001) faces, 6 layers of cations thick, at its crystal's own lattice, with n × (HCl taken up) on each face of the cell", "what_changes": "the number n", "about": "These values are gathered from the members' own records, and the series may have further members that aren't given here. A pair of members is compared in the methods that have both. The methods disagree on it if two put it in opposite orders, each by more than any stated margin, and it's otherwise too close to tell if one is within that margin. Signs are counted likewise. A percentage is null where the mean size is within the margin. Agreement between methods doesn't show that they're right.", "quantities": [{"quantity": "the film's energy over the compound's usual crystal, against free HCl at 0 K, in meV per cation", "methods_and_checks": ["Single points, in VASP unless another code is named, on r²SCAN+rVV10 structures that the learned potential PET-MAD searched, at 0 K with static nuclei. One-shot HSE06 is HSE06's energy and levels on r²SCAN+rVV10's orbitals, without self-consistency. It hasn't been checked against measurements. A search with twice the effort, from another seed, found a lower form, by over 0.02 J/m², in 3 of 34 films with an ending or moved ions that keep their phase. The largest gain was 0.09 J/m², or 8% of their mean surface energy. The records give the forms so found, but a film with no such start may have missed as much."], "members": [{"member": "n = 1", "note": "It has left its phase, as it was cut, and its middle fits the monoclinic (P2₁/c) crystal. The bare film that its change counts from is only metastable, 0.19 J/m² over one that has left the phase, in r²SCAN+rVV10.", "r²SCAN+rVV10": 223.6, "r²SCAN": 192.4, "PBEsol": 179.2, "LDA": 167.1, "one-shot HSE06": 169.6, "HSE06": 167.7}, {"member": "n = 2", "note": "A film that we count as having left this phase is 0.20 J/m² lower in r²SCAN+rVV10. Any faces with which it leaves its phase are passed over, so its faces needn't be those that it has at other thicknesses. The bare film that its change counts from is only metastable, 0.19 J/m² over one that has left the phase, in r²SCAN+rVV10.", "r²SCAN+rVV10": 88.0, "r²SCAN": 113.9, "PBEsol": 88.3, "LDA": -11.9, "one-shot HSE06": 141.3, "HSE06": 138.7}], "agreement": {"margin": 3.0, "all methods": {"on_each_member's_sign": {"agree": 1, "disagree": 1}, "on_each_pair's_order": {"agree": 1, "disagree": 0}}, "r²SCAN against r²SCAN+rVV10": {"on_each_member's_sign": {"agree": 2, "disagree": 0}, "on_each_pair's_order": {"agree": 1, "disagree": 0}, "mean_difference": -2.65, "mean_absolute_difference_as_percent_of_the_mean_size": 18.3, "mean_absolute_difference_in_changes_between_members_as_percent_of_their_mean_size": 42.1}, "PBEsol against r²SCAN+rVV10": {"on_each_member's_sign": {"agree": 2, "disagree": 0}, "on_each_pair's_order": {"agree": 1, "disagree": 0}, "mean_difference": -22.1, "mean_absolute_difference_as_percent_of_the_mean_size": 14.3, "mean_absolute_difference_in_changes_between_members_as_percent_of_their_mean_size": 33.0}, "LDA against r²SCAN+rVV10": {"on_each_member's_sign": {"agree": 1, "disagree": 1}, "on_each_pair's_order": {"agree": 1, "disagree": 0}, "mean_difference": -78.2, "mean_absolute_difference_as_percent_of_the_mean_size": 50.2, "mean_absolute_difference_in_changes_between_members_as_percent_of_their_mean_size": 32.0}, "one-shot HSE06 against r²SCAN+rVV10": {"on_each_member's_sign": {"agree": 2, "disagree": 0}, "on_each_pair's_order": {"agree": 1, "disagree": 0}, "mean_difference": -0.35, "mean_absolute_difference_as_percent_of_the_mean_size": 34.4, "mean_absolute_difference_in_changes_between_members_as_percent_of_their_mean_size": 79.1}, "HSE06 against r²SCAN+rVV10": {"on_each_member's_sign": {"agree": 2, "disagree": 0}, "on_each_pair's_order": {"agree": 1, "disagree": 0}, "mean_difference": -2.6, "mean_absolute_difference_as_percent_of_the_mean_size": 34.2, "mean_absolute_difference_in_changes_between_members_as_percent_of_their_mean_size": 78.6}}}, {"quantity": "the film's gap, in eV", "methods_and_checks": ["Single points, in VASP unless another code is named, on r²SCAN+rVV10 structures that the learned potential PET-MAD searched, at 0 K with static nuclei. One-shot HSE06 is HSE06's energy and levels on r²SCAN+rVV10's orbitals, without self-consistency. The crystals' ionisation energies in HSE06, one-shot or self-consistent, against 9 from photoemission on oxides and GaN: 7% off on average (our mark is 10%), and 3 are too large in size; the changes between them are 71% off (mark 50%), and 24 of 27 go the right way. This missed our marks. A search with twice the effort, from another seed, found a lower form, by over 0.02 J/m², in 3 of 34 films with an ending or moved ions that keep their phase. The largest gain was 0.09 J/m², or 8% of their mean surface energy. The records give the forms so found, but a film with no such start may have missed as much. With hydrogen on the faces, the levels depend on which of several nearly tied arrangements is lowest. In 33 of our first 94 watered films with several forms, those within 0.1 eV of each other differed by over 0.5 eV in the vacuum's step, and by up to 1.9 eV, or 30% of an ionisation energy. One-shot gaps are wider than self-consistent ones by 10% in TiO2, 32% in CeO2, and within 5% of them in our other compounds that had both."], "members": [{"member": "n = 1", "note": "It has left its phase, as it was cut, and its middle fits the monoclinic (P2₁/c) crystal. The bare film that its change counts from is only metastable, 0.19 J/m² over one that has left the phase, in r²SCAN+rVV10.", "r²SCAN+rVV10": 4.15, "one-shot HSE06": 5.32, "HSE06": 5.18}, {"member": "n = 2", "note": "A film that we count as having left this phase is 0.20 J/m² lower in r²SCAN+rVV10. Any faces with which it leaves its phase are passed over, so its faces needn't be those that it has at other thicknesses. The bare film that its change counts from is only metastable, 0.19 J/m² over one that has left the phase, in r²SCAN+rVV10.", "r²SCAN+rVV10": 4.19, "one-shot HSE06": 5.36, "HSE06": 5.17}], "agreement": {"margin": 0.05, "all methods": {"on_each_member's_sign": {"agree": 2, "disagree": 0}, "on_each_pair's_order": {"agree": 0, "disagree": 0, "too_close_to_tell": 1}}, "one-shot HSE06 against r²SCAN+rVV10": {"on_each_member's_sign": {"agree": 2, "disagree": 0}, "on_each_pair's_order": {"agree": 0, "disagree": 0, "too_close_to_tell": 1}, "mean_difference": 1.17, "mean_absolute_difference_as_percent_of_the_mean_size": 28.1, "mean_absolute_difference_in_changes_between_members_as_percent_of_their_mean_size": null}, "HSE06 against r²SCAN+rVV10": {"on_each_member's_sign": {"agree": 2, "disagree": 0}, "on_each_pair's_order": {"agree": 0, "disagree": 0, "too_close_to_tell": 1}, "mean_difference": 1.0, "mean_absolute_difference_as_percent_of_the_mean_size": 24.1, "mean_absolute_difference_in_changes_between_members_as_percent_of_their_mean_size": null}}}, {"quantity": "the energy of the change from the bare film, against free HCl at 0 K, in eV for each (HCl taken up)", "methods_and_checks": ["Single points, in VASP unless another code is named, on r²SCAN+rVV10 structures that the learned potential PET-MAD searched, at 0 K with static nuclei. One-shot HSE06 is HSE06's energy and levels on r²SCAN+rVV10's orbitals, without self-consistency. It hasn't been checked against measurements. A search with twice the effort, from another seed, found a lower form, by over 0.02 J/m², in 3 of 34 films with an ending or moved ions that keep their phase. The largest gain was 0.09 J/m², or 8% of their mean surface energy. The records give the forms so found, but a film with no such start may have missed as much."], "members": [{"member": "n = 1", "note": "It has left its phase, as it was cut, and its middle fits the monoclinic (P2₁/c) crystal. The bare film that its change counts from is only metastable, 0.19 J/m² over one that has left the phase, in r²SCAN+rVV10.", "r²SCAN+rVV10": -2.241, "r²SCAN": -2.088, "PBEsol": -2.024, "LDA": -2.459, "one-shot HSE06": -2.03, "HSE06": -2.031}, {"member": "n = 2", "note": "A film that we count as having left this phase is 0.20 J/m² lower in r²SCAN+rVV10. Any faces with which it leaves its phase are passed over, so its faces needn't be those that it has at other thicknesses. The bare film that its change counts from is only metastable, 0.19 J/m² over one that has left the phase, in r²SCAN+rVV10.", "r²SCAN+rVV10": -1.527, "r²SCAN": -1.279, "PBEsol": -1.285, "LDA": -1.766, "one-shot HSE06": -1.1, "HSE06": -1.102}], "agreement": {"margin": 0.03, "all methods": {"on_each_member's_sign": {"agree": 2, "disagree": 0}, "on_each_pair's_order": {"agree": 1, "disagree": 0}}, "r²SCAN against r²SCAN+rVV10": {"on_each_member's_sign": {"agree": 2, "disagree": 0}, "on_each_pair's_order": {"agree": 1, "disagree": 0}, "mean_difference": 0.201, "mean_absolute_difference_as_percent_of_the_mean_size": 10.6, "mean_absolute_difference_in_changes_between_members_as_percent_of_their_mean_size": 13.3}, "PBEsol against r²SCAN+rVV10": {"on_each_member's_sign": {"agree": 2, "disagree": 0}, "on_each_pair's_order": {"agree": 1, "disagree": 0}, "mean_difference": 0.23, "mean_absolute_difference_as_percent_of_the_mean_size": 12.2, "mean_absolute_difference_in_changes_between_members_as_percent_of_their_mean_size": 3.5}, "LDA against r²SCAN+rVV10": {"on_each_member's_sign": {"agree": 2, "disagree": 0}, "on_each_pair's_order": {"agree": 1, "disagree": 0}, "mean_difference": -0.229, "mean_absolute_difference_as_percent_of_the_mean_size": 12.1, "mean_absolute_difference_in_changes_between_members_as_percent_of_their_mean_size": 2.9}, "one-shot HSE06 against r²SCAN+rVV10": {"on_each_member's_sign": {"agree": 2, "disagree": 0}, "on_each_pair's_order": {"agree": 1, "disagree": 0}, "mean_difference": 0.319, "mean_absolute_difference_as_percent_of_the_mean_size": 16.9, "mean_absolute_difference_in_changes_between_members_as_percent_of_their_mean_size": 30.3}, "HSE06 against r²SCAN+rVV10": {"on_each_member's_sign": {"agree": 2, "disagree": 0}, "on_each_pair's_order": {"agree": 1, "disagree": 0}, "mean_difference": 0.317, "mean_absolute_difference_as_percent_of_the_mean_size": 16.9, "mean_absolute_difference_in_changes_between_members_as_percent_of_their_mean_size": 30.1}}}]}